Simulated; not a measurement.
{"formula": "NiRuZnGa", "space_group": "Pmmm", "property": "Bader charges", "method": {"name": "r²SCAN, with Bader's analysis of the density", "program": "our DFT code", "known_error": "In our tests on over 100 crystals, our DFT code's and VASP's mean charges of an element differed by 0.01 e in the median, and by about 0.3 e at most, in perchlorates, where our DFT code's match a calculation with all the electrons."}, "notes": ["A Bader charge is not an oxidation state: in a salt it's usually smaller, and in an alloy it also counts how the atoms share the space.", "Our own script averages the atoms' charges, and gives any maximum of the density on a bond between two like atoms of a non-metal or metalloid to those atoms.", "Electrons between the atoms, as in an electride, count as an atom's unless the density has a maximum there."], "values": {"mean_charges_e": {"Ni": -0.2, "Ru": -0.56, "Zn": 0.34, "Ga": 0.43}, "mean_basin_volumes_Å3": {"Ni": 12.2, "Ru": 16.2, "Zn": 10.7, "Ga": 11.5}}, "structure": {"cell": {"a": 3.098, "b": 4.01, "c": 4.073}, "sites": [["Ni", "1a", 0, 0, 0], ["Ru", "1g", 0, 0.5, 0.5], ["Zn", "1f", 0.5, 0.5, 0], ["Ga", "1d", 0.5, 0, 0.5]], "relaxed_in": "r²SCAN", "starting_structure": "a calculated one from the Alexandria database"}, "ground_state": {"method": "r²SCAN", "program": "our DFT code", "energy_above_hull_meV_per_atom": 8, "magnetic_order": "none"}, "run_times": {"this_property": ["Our DFT code, r²SCAN single point with Bader charges (4 atoms, 4,224 k-points): 41 s on 4 vCPUs (AMD EPYC)."]}}